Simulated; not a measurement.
{"material": "amorphous Sn₅₂Zn₂₈Ge₂₀ oxide", "nominal_atomic_percent": {"Ge": 7.35, "O": 63.24, "Sn": 19.12, "Zn": 10.29}, "how_its_cells_were_made": "The learned potential PET-MAD-S 1.6 cooled 6 melts of about 99 atoms (starting temperature 3300 to 3700 K) at 72 to 81 K/ps, with its pressure corrected to DFT's, to 45% of their starting temperature, and then to 300 K in a few ps. VASP, in r²SCAN+rVV10 without spin, then relaxed each glass's atoms and volume at 0 K. Springs kept the hot anions from pairing. So fast a quench leaves more disorder than a real glass has, and the composition may really crystallise or unmix.", "cell": "Number 2 of 6. One cell's values scatter about the glass's.", "atoms_in_the_cell": {"Ge": 8, "O": 64, "Sn": 19, "Zn": 10}, "structure": {"method": "A learned potential's quench, last relaxed in r²SCAN+rVV10 by our DFT code.", "cubic_cell_side_angstrom": 10.893, "positions_angstrom": {"Ge": [[9.67, 3.3, 3.24], [10.56, 3.09, 9.24], [9.46, 3.32, 6.42], [4.54, 5.1, 4.56], [2.76, 2.28, 10.43], [7.11, 1.86, 5.34], [3.44, 6.13, 1.44], [10.11, 6.04, 7.51]], "O": [[10.48, 2.48, 7.59], [2.93, 9.59, 3.41], [1.27, 3.38, 10.08], [3.0, 1.9, 6.37], [9.01, 5.0, 6.65], [4.38, 2.84, 10.7], [1.99, 6.82, 2.2], [8.85, 8.5, 5.33], [1.75, 7.19, 8.6], [9.29, 9.21, 10.7], [6.33, 8.99, 0.7], [1.07, 8.82, 10.65], [0.36, 5.93, 10.84], [0.24, 4.8, 8.32], [2.8, 4.34, 4.5], [4.26, 2.83, 2.98], [10.07, 0.34, 4.33], [5.09, 0.53, 3.01], [9.25, 6.81, 8.82], [3.28, 6.46, 10.54], [7.26, 9.19, 8.8], [5.23, 0.46, 8.34], [7.83, 7.06, 3.11], [3.95, 10.45, 5.76], [9.58, 1.86, 1.96], [3.32, 8.76, 0.96], [0.57, 8.6, 3.78], [5.51, 8.76, 3.48], [10.16, 1.53, 10.22], [7.16, 1.01, 1.54], [8.73, 0.37, 7.36], [8.92, 4.63, 2.37], [7.98, 2.45, 3.83], [2.53, 7.69, 5.79], [8.98, 3.76, 9.92], [2.81, 4.51, 1.37], [3.18, 4.47, 8.45], [0.05, 7.01, 6.36], [5.73, 8.0, 6.0], [7.61, 0.72, 9.92], [8.48, 9.51, 2.77], [10.31, 3.18, 4.9], [6.29, 6.18, 8.92], [2.57, 9.58, 8.15], [0.86, 10.19, 5.97], [5.2, 6.24, 1.42], [5.47, 2.25, 5.46], [0.01, 5.88, 3.85], [0.65, 10.51, 2.01], [4.64, 4.93, 6.28], [7.64, 6.44, 0.49], [0.39, 3.64, 2.46], [7.45, 0.16, 4.93], [4.76, 0.23, 0.43], [6.78, 3.51, 0.99], [6.07, 4.74, 3.82], [10.36, 9.26, 7.91], [2.16, 1.81, 1.14], [7.85, 2.72, 6.63], [4.81, 8.55, 9.41], [2.41, 1.12, 9.23], [3.91, 6.62, 3.91], [10.15, 7.6, 1.74], [2.11, 1.45, 3.9]], "Sn": [[1.13, 10.58, 3.98], [9.78, 7.48, 3.83], [4.09, 8.53, 4.91], [5.32, 2.02, 1.46], [1.23, 8.49, 7.09], [2.86, 8.44, 9.84], [4.02, 1.24, 4.59], [1.79, 5.37, 9.57], [7.01, 5.32, 2.16], [9.66, 10.21, 6.05], [5.94, 10.33, 9.85], [2.29, 3.19, 2.77], [8.21, 8.29, 1.25], [4.71, 9.74, 1.97], [8.38, 0.52, 3.11], [8.29, 2.21, 0.26], [3.43, 0.43, 7.63], [1.24, 8.63, 1.75], [8.95, 10.27, 9.05]], "Zn": [[10.48, 7.62, 10.15], [5.73, 7.14, 10.61], [3.05, 3.75, 6.62], [6.2, 7.92, 7.81], [8.04, 5.52, 9.65], [7.05, 8.46, 4.58], [1.81, 6.42, 4.39], [0.35, 1.12, 0.9], [4.89, 5.22, 8.17], [0.09, 5.55, 1.8]]}}, "density": {"method": "The volume that VASP's r²SCAN+rVV10 gave after the learned potential's quench.", "known_error": "It was 4% from the measured density (root mean square) in 45 oxide glasses and dense films.", "g_per_cm3": 5.8}, "thermal_conductivity": {"method": "Calculated by the harmonic theory of Allen and Feldman, in r²SCAN+rVV10 without spin, by our plane-wave PAW DFT code. That relaxed the cell's atoms again at its volume, to 0.003 eV/Å, and found its force constants by perturbation theory, at 500 eV and Γ. They were interpolated to 4×4×4 wavevectors, with the long-ranged forces of the Born charges. A mode's diffusivity sums its couplings to the others by the heat flux, and we gave that sum's delta function a Gaussian's standard deviation of 1.1 meV, which is four spacings of the lower half of the modes. The modes have Bose–Einstein statistics, and the structure is frozen at every temperature. Anharmonicity, the long free paths of sound waves, any electrons' heat and a film's interfaces are left out.", "known_error": "It usually reads low, and it failed its check on films. For about 55 bulk oxide glasses at room temperature, it gave a median 0.8 of the measured value, and 0.65 to 1.1 for eight in ten. About a quarter of those were measured as diffusivities, which we multiplied by our own heat capacities. For 19 oxide and nitride films the median was 0.8 too, but that range was 0.5 to 1.6, and it predicted the changes between one laboratory's films no better than assuming none. In–Zn and In–Ga–Zn oxides read 0.45 to 0.75, and no oxide of Hf or Zr could be checked. Other temperatures are nearly unchecked, and the cold values can be much lower still, as Si₃N₄'s was at 100 K.", "at_300_k_w_per_m_k": 0.744, "along_x_y_and_z_at_300_k_w_per_m_k": [0.75, 0.703, 0.78], "by_temperature_w_per_m_k": {"100 K": 0.416, "150 K": 0.549, "200 K": 0.639, "250 K": 0.701, "300 K": 0.744, "400 K": 0.797, "500 K": 0.827, "600 K": 0.844}}, "dielectric_response": {"method": "Perturbation theory in r²SCAN+rVV10 by our DFT code, on a shifted 2×2×2 mesh, with the ions' part from the harmonic modes at Γ. One soft mode can dominate that part in a cell.", "known_error": "These weren't themselves checked against measurements. In 356 oxide cells both constants were a median 2% above those of a method in VASP, whose static constant erred by about 25% against measured oxides. That one was 1.6 to 1.8 times too high for five of nine films with much La or Zr, and only 0.4 to 0.6 of the four highest measured constants, those of Nb₂O₅, SrTa₂O₆, LaLuO₃ and a bismuth borate.", "electronic_dielectric_constant": 3.88, "static_dielectric_constant": 14.5, "mean_born_charges_e": {"Ge": 3.53, "O": -1.98, "Sn": 4.01, "Zn": 2.19}}, "run_times": ["r²SCAN+rVV10 relaxation, perturbation theory with a field and Allen–Feldman sums in our DFT code (101 atoms): 671 s on 16 vCPUs (AMD EPYC)."]}